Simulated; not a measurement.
{"property": "formation energy and charge levels of a defect in a 2D semiconductor or insulator", "host": "monolayer WSe₂ (2H)", "formula": "WSe2", "defect": "Al on a site of W beside a vacancy on a site of Se", "symbol": "Al_W–v_Se", "series": ["Atoms on a site of W, beside a vacancy on a site of Se, in monolayer WSe₂, with what is put in changing", "Monolayers with Al on the site of a cation beside a vacancy on the site of an anion, with the host changing"], "method": "Plane-wave PAW DFT in our DFT code, on a free-standing monolayer that repeats only in its plane, with no symmetry and no vibrations. r²SCAN+rVV10 made 81 rough relaxations in a cell of 48 sites at one k-point, from different sites, remade bonds, random moves and net spins, and from the lowest neutral shapes among 120 relaxations in the learned potential PET-MAD and in another. r²SCAN+rVV10 relaxed the lowest few at each charge in the main cell of 108 sites at Γ, and HSE06, which has no dispersion here, relaxed the lowest few of those, and each charge's shape at the next. r²SCAN+rVV10 also tried HSE06's lowest. rev-vdW-DF2 relaxed only r²SCAN+rVV10's lowest, or failing that HSE06's. Each of these three functionals has its own lattice, which is held. Forces were brought under 0.025 eV/Å. The charges from −2 to +2 were tried. The screened hybrid is a single point on HSE06's structure. It is r²SCAN with a share of exact exchange that follows the sheet's calculated screening, from 6% at short range to 100% at long range. Spin–orbit coupling is only in the values that name it, which are single points with any moment along the normal. Each listed charge's lowest state in the main cell was tested by our DFT code's search for lower electronic states. A charged cell is corrected to a lone defect by our own form of the dielectric-slab correction (after Komsa and others, Phys. Rev. X 4, 031044), with r²SCAN+rVV10's static polarisabilities and the far atoms' potentials.", "lab_check_and_known_error": "This kind missed its lab check for levels, sites and ionisation energies, and passed it for the type of doping. The levels were measured by tunnelling in Mo and W dichalcogenides on substrates, while these sheets are free, and are themselves uncertain by 0.1 to 0.35 eV. With spin–orbit shifts added, HSE06's one-electron levels missed 21 measured depths by 0.30 eV on average (14% of the gap, against a mark of 10%), mostly by being shallower, and ordered 87% of clearly different pairs rightly. Its charge transition levels missed 12 by 0.29 eV (15%), the screened hybrid's by 0.27 (14%), and both ordered only 55% rightly. HSE06 had the measured type of doping in 24 of 26 cases, and the site, shape or spin in 10 of 14, some of them measured on thicker crystals, and two hosts' ionisation energies missed by 3% on average. Before doubtful measurements were set aside those were 25 of 29, 10 of 15 and, for three hosts, 6%. No formation energy was checked against a measurement. In r²SCAN+rVV10, and mostly in Mo and W dichalcogenides, a cell about twice as large moved formation energies and levels by 0.02 eV on average (under 1% of the mean energy or gap), though a shallow carrier's can move by 0.2. In that functional VASP repeated 49 formation energies to 0.02 eV on average (0.7% of their mean size), and 99 levels to under 0.01 eV (0.3% of the gap). In 59 cases from across this kind, a search with three times the starts found an HSE06 state that was over 0.1 eV lower (4% of a typical gap) at 10 of 195 charges, by up to 0.85 eV, though at none in a Mo or W dichalcogenide.", "definitions": "A defect counts as named while its guests stay near their sites and no other atom leaves its own by most of a bond. Other defects of the same atoms, such as swaps, weren't searched in full. Charge transition levels are thermodynamic, between the lowest shapes and spins found at each charge, and include the weakly screened energy of charging a sheet in vacuum. Of the band gaps, only the screened hybrid's and G₀W₀'s have that energy too, so a level just beyond another method's edge (a negative depth) can be inside a free sheet's gap. The screened hybrid's depths can be a few tenths of an eV too large, as its gap is mostly wider than G₀W₀'s and lacks spin–orbit coupling. A substrate or a dielectric would narrow the gap, and make donors and acceptors shallower. A carrier spreads over the cell if its mean weight on the outer half of the atoms is over 60% of that on all. A charge that is only such a carrier isn't counted, and a method that doesn't hold a charge has no value for its levels. A defect that is positive at mid-gap acts as a donor, and one that is negative as an acceptor, while a neutral one may still be a deep trap. There two charges are given where a level lies within 0.1 eV, and a neutral defect's spread carrier counts as given up. The screening length is 2π times the in-plane polarisability. One-electron levels are Kohn–Sham eigenvalues above that method's valence band, aligned by the far atoms with no charge correction. They're among the ten bands on either side of the last filled one, less those that spread over the cell. Without spin or spin–orbit coupling each holds two electrons. HSE06's solid reservoirs have r²SCAN+rVV10's cells, which are scaled to its own minimum unless they hold layers, chains or molecules. In a limit that is rich in one of the host's elements, the monolayer sets the other's, and no further compound is considered. A method in which the monolayer is unstable against its elements has no such limits. Heights count from the bent sheet, and nearest atoms are in Å from the defect's middle, with z along the normal. Moments are Hirshfeld's. A small v is a vacancy.", "notes": ["In r²SCAN+rVV10 the level to the charge +2 lies well inside the valence band, and isn't listed.", "In HSE06 the charge +1 is stable over less than 0.15 eV, which is within the method's error."], "host_values": {"lattice_constants_Å": {"HSE06": [3.287], "r²SCAN+rVV10": [3.299], "rev-vdW-DF2": [3.304]}, "bonds_in_HSE06_Å": {"W–Se": [2.52]}, "band_gap_eV": {"HSE06": 2.08, "screened hybrid": 2.58, "r²SCAN+rVV10": 1.7, "rev-vdW-DF2": 1.6, "r²SCAN+rVV10 with spin–orbit coupling": 1.41, "G₀W₀ from r²SCAN, on HSE06's structure": 2.35}, "valence_band_from_the_vacuum_eV": {"HSE06": -5.47, "screened hybrid": -5.77, "r²SCAN+rVV10": -5.34, "rev-vdW-DF2": -5.31, "r²SCAN+rVV10 with spin–orbit coupling": -5.09}, "static_screening_length_in_r²SCAN+rVV10_Å": 44.1, "formation_energy_eV_per_formula_unit": {"HSE06": -1.94, "r²SCAN+rVV10": -1.62, "rev-vdW-DF2": -1.48}}, "formation_energy_when_neutral_eV": {"from fcc Al, bcc W and solid Se (P3_121)": {"HSE06": 4.4, "r²SCAN+rVV10": 4.14, "rev-vdW-DF2": 4.05}, "on the two limits": "They are lower bounds, since a guest's own compounds with the host's elements may form first, which can raise them by several eV.", "W-rich, with Al from fcc Al": {"HSE06": 3.43, "r²SCAN+rVV10": 3.33, "rev-vdW-DF2": 3.31}, "Se-rich, with Al from fcc Al": {"HSE06": 2.46, "r²SCAN+rVV10": 2.52, "rev-vdW-DF2": 2.57}}, "energy_to_part_it_into_its_two_neutral_defects_eV": {"HSE06": 1.1, "r²SCAN+rVV10": 1.11, "rev-vdW-DF2": 1.08}, "charge_with_the_Fermi_level_at_mid_gap": {"HSE06": "0 or -1", "screened hybrid": "0 or -1", "r²SCAN+rVV10": "0 or -1", "rev-vdW-DF2": "0 or -1"}, "charges_stable_within_the_gap": {"HSE06": [1, 0, -1], "screened hybrid": [1, 0, -1, -2]}, "charge_transition_levels": [{"transition": "(+1/0)", "from_the_vacuum_eV": {"HSE06": -5.34, "screened hybrid": -5.35, "r²SCAN+rVV10": -5.32, "rev-vdW-DF2": -5.3, "r²SCAN+rVV10 with spin–orbit coupling": -5.24}, "above_the_valence_band_eV": {"HSE06": 0.14, "screened hybrid": 0.42, "r²SCAN+rVV10": 0.02, "rev-vdW-DF2": 0.01, "r²SCAN+rVV10 with spin–orbit coupling": -0.15}, "below_the_conduction_band_eV": {"HSE06": 1.94, "screened hybrid": 2.16, "r²SCAN+rVV10": 1.68, "rev-vdW-DF2": 1.59, "r²SCAN+rVV10 with spin–orbit coupling": 1.57}}, {"transition": "(0/-1)", "from_the_vacuum_eV": {"HSE06": -4.41, "screened hybrid": -4.4, "r²SCAN+rVV10": -4.41, "rev-vdW-DF2": -4.46, "r²SCAN+rVV10 with spin–orbit coupling": -4.38}, "above_the_valence_band_eV": {"HSE06": 1.07, "screened hybrid": 1.36, "r²SCAN+rVV10": 0.93, "rev-vdW-DF2": 0.85, "r²SCAN+rVV10 with spin–orbit coupling": 0.71}, "below_the_conduction_band_eV": {"HSE06": 1.01, "screened hybrid": 1.21, "r²SCAN+rVV10": 0.77, "rev-vdW-DF2": 0.75, "r²SCAN+rVV10 with spin–orbit coupling": 0.7}}, {"transition": "(-1/-2)", "from_the_vacuum_eV": {"HSE06": -3.3, "screened hybrid": -3.34, "r²SCAN+rVV10": -3.35, "rev-vdW-DF2": -3.38, "r²SCAN+rVV10 with spin–orbit coupling": -3.33}, "above_the_valence_band_eV": {"HSE06": 2.18, "screened hybrid": 2.43, "r²SCAN+rVV10": 2.0, "rev-vdW-DF2": 1.94, "r²SCAN+rVV10 with spin–orbit coupling": 1.76}, "below_the_conduction_band_eV": {"HSE06": -0.1, "screened hybrid": 0.15, "r²SCAN+rVV10": -0.3, "rev-vdW-DF2": -0.34, "r²SCAN+rVV10 with spin–orbit coupling": -0.35}}], "agreement_of_the_methods": "HSE06, r²SCAN+rVV10 and rev-vdW-DF2 agree on the sign of the formation energy from the elements, and span 0.35 eV, or 8% of the largest. HSE06, screened hybrid, r²SCAN+rVV10 and rev-vdW-DF2 agree on its charge at mid-gap, though a level lies close to there. From the vacuum, the 4 functionals' (+1/0) levels span 0.05 eV, or 2% of HSE06's gap. From the vacuum, the 4 functionals' (0/-1) levels span 0.06 eV, or 3% of HSE06's gap. From the vacuum, the 4 functionals' (-1/-2) levels span 0.08 eV, or 4% of HSE06's gap.", "states": [{"charge": 1, "method": "HSE06", "net_spin_μB": 0, "structure": "One Al lies 0.19 Å along the normal and 0.65 Å sideways from a site of W, with 5 Se at 2.41 (×2), 2.44 (×2) and 2.61 Å and 2 W at 2.82 Å. A site of Se is empty, and around it W–W is 3.14 Å, against 3.29 Å in the perfect sheet. The two sites are 2.52 Å apart.", "Bader_charges_e": ["Al +2.20"], "one_electron_levels_in_the_gap_eV": {"HSE06": ["0.74: empty, 65% on W, 34% on Se", "1.01: empty, 63% on W, 33% on Se", "1.75: empty, 70% on W, 29% on Se", "1.92: empty, 54% on W, 43% on Se", "2.00: empty, 64% on W, 36% on Se"], "r²SCAN+rVV10 with spin–orbit coupling": ["0.25 (×2): empty", "0.50 (×2): empty", "1.10 (×2): empty", "1.32 (×2): empty", "1.35 (×2): empty"]}, "charge_correction_eV": 0.72, "nearest_atoms": ["Al 0.00 -1.28 -0.26", "Se 0.00 1.09 -1.35", "Se 1.79 -1.66 -1.83", "Se -1.79 -1.66 -1.83", "Se 1.65 -1.53 1.51", "Se -1.65 -1.53 1.51", "W -1.57 2.46 -0.12", "W 1.57 2.46 -0.12", "W -1.63 -3.56 -0.08", "W 1.63 -3.56 -0.08", "Se 3.12 1.29 1.54", "Se -3.13 1.29 1.54", "Se -1.59 4.16 1.67", "Se 1.59 4.16 1.67", "W 3.37 -0.66 -0.09", "W -3.37 -0.66 -0.09", "Se 0.00 -4.51 -1.74", "Se 0.00 -4.44 1.62"], "next_states_found": [{"higher_by_eV": {"HSE06": 0.11}, "net_spin_μB": 2, "structure": "One Al lies 0.19 Å along the normal and 0.64 Å sideways from a site of W, with 5 Se at 2.42 (×2), 2.44 (×2) and 2.61 Å and 2 W at 2.82 Å. A site of Se is empty, and around it W–W is 3.43 Å, against 3.29 Å in the perfect sheet. The two sites are 2.52 Å apart."}, {"higher_by_eV": {"HSE06": 0.38}, "net_spin_μB": 4, "structure": "One Al lies 0.23 Å along the normal and 0.37 Å sideways from a site of W, with 5 Se at 2.44 (×2) and 2.47 (×3) Å and 2 W at 3.09 Å. A site of Se is empty, and around it W–W is 3.36 Å, against 3.29 Å in the perfect sheet. The two sites are 2.52 Å apart."}]}, {"charge": 0, "method": "HSE06", "net_spin_μB": 1, "structure": "One Al lies 0.19 Å along the normal and 0.62 Å sideways from a site of W, with 5 Se at 2.42 (×4) and 2.57 Å and 2 W at 2.84 Å. A site of Se is empty, and around it W–W is 3.27 Å, against 3.29 Å in the perfect sheet. The two sites are 2.52 Å apart.", "largest_moments_μB": ["W 0.20", "W 0.20", "W 0.16", "W 0.16"], "Bader_charges_e": ["Al +2.22"], "one_electron_levels_in_the_gap_eV": {"HSE06": ["0.26: up, filled, 67% on W, 33% on Se", "1.20: up, empty, 64% on W, 33% on Se", "1.84: up, empty, 74% on W, 26% on Se", "2.04 (×2): up, empty, 58% on W, 41% on Se", "0.01: down, filled, 69% on W, 31% on Se", "0.06: down, filled, 64% on W, 32% on Se", "1.01: down, empty, 65% on W, 34% on Se", "1.24: down, empty, 64% on W, 31% on Se", "1.84: down, empty, 71% on W, 29% on Se"], "r²SCAN+rVV10 with spin–orbit coupling": ["0.15: filled", "0.44: empty", "0.61: empty", "0.68: empty", "1.17 (×2): empty", "1.37: empty"]}, "nearest_atoms": ["Al 0.00 -1.26 -0.25", "Se 0.00 1.08 -1.33", "Se -1.65 -1.53 1.51", "Se 1.65 -1.53 1.52", "Se 1.79 -1.67 -1.83", "Se -1.79 -1.67 -1.83", "W -1.64 2.36 -0.09", "W 1.64 2.36 -0.09", "W 1.65 -3.57 -0.08", "W -1.65 -3.57 -0.08", "Se 3.18 1.26 1.58", "Se -3.19 1.26 1.58", "Se -1.61 4.12 1.67", "Se 1.61 4.12 1.67", "W 3.37 -0.65 -0.09", "W -3.37 -0.65 -0.09", "Se 0.00 -4.51 -1.73", "Se 0.00 -4.44 1.62"], "next_states_found": [{"higher_by_eV": {"HSE06": 0.27}, "net_spin_μB": 3, "structure": "One Al lies 0.23 Å along the normal and 0.52 Å sideways from a site of W, with 5 Se at 2.42 (×2), 2.45 (×2) and 2.54 Å and 2 W at 2.91 Å. A site of Se is empty, and around it W–W is 3.34 Å, against 3.29 Å in the perfect sheet. The two sites are 2.52 Å apart."}]}, {"charge": -1, "method": "HSE06", "net_spin_μB": 0, "structure": "One Al lies 0.17 Å along the normal and 0.63 Å sideways from a site of W, with 5 Se at 2.42 (×4) and 2.54 Å and 2 W at 2.84 Å. A site of Se is empty, and around it W–W is 3.42 Å, against 3.29 Å in the perfect sheet. The two sites are 2.52 Å apart.", "Bader_charges_e": ["Al +2.23"], "one_electron_levels_in_the_gap_eV": {"HSE06": ["0.10: filled, 68% on W, 31% on Se", "0.19: filled, 59% on W, 35% on Se, 6% on Al", "0.50: filled, 65% on W, 33% on Se", "1.42: empty, 63% on W, 34% on Se", "1.89: empty, 72% on W, 28% on Se"], "r²SCAN+rVV10 with spin–orbit coupling": ["0.33 (×2): filled", "0.82 (×2): empty", "1.22 (×2): empty"]}, "charge_correction_eV": 0.74, "nearest_atoms": ["Al 0.00 -1.26 -0.22", "Se 0.00 1.06 -1.24", "Se -1.66 -1.52 1.53", "Se 1.66 -1.52 1.53", "Se 1.78 -1.65 -1.81", "Se -1.78 -1.65 -1.81", "W -1.71 2.30 -0.08", "W 1.71 2.30 -0.08", "W 1.68 -3.55 -0.07", "W -1.68 -3.55 -0.07", "Se 3.24 1.26 1.61", "Se -3.24 1.26 1.61", "Se -1.63 4.10 1.66", "Se 1.63 4.10 1.66", "W 3.38 -0.60 -0.09", "W -3.38 -0.60 -0.09", "Se 0.00 -4.47 -1.71", "Se 0.00 -4.42 1.61"], "next_states_found": [{"higher_by_eV": {"HSE06": 0.17}, "net_spin_μB": 2, "structure": "One Al lies 0.22 Å along the normal and 0.51 Å sideways from a site of W, with 5 Se at 2.42 (×3), 2.45 and 2.53 Å and 2 W at 2.92 Å. A site of Se is empty, and around it W–W is 3.28 Å, against 3.29 Å in the perfect sheet. The two sites are 2.52 Å apart."}]}, {"charge": -2, "method": "HSE06", "net_spin_μB": 1, "structure": "One Al lies 0.21 Å along the normal and 0.49 Å sideways from a site of W, with 5 Se at 2.42 (×2), 2.44 (×2) and 2.50 Å and 2 W at 2.95 Å. A site of Se is empty, and around it W–W is 3.30 Å, against 3.29 Å in the perfect sheet. The two sites are 2.52 Å apart.", "largest_moments_μB": ["W 0.21", "W 0.19", "W 0.15", "W 0.14", "Se 0.10"], "Bader_charges_e": ["Al +2.24"], "one_electron_levels_in_the_gap_eV": {"HSE06": ["0.15: up, filled, 70% on W, 29% on Se", "0.35: up, filled, 57% on W, 37% on Se, 6% on Al", "0.65: up, filled, 64% on W, 34% on Se", "0.90: up, filled, 64% on W, 33% on Se", "2.02: up, empty, 72% on W, 28% on Se", "0.33: down, filled, 63% on W, 34% on Se", "0.38: down, filled, 65% on W, 32% on Se", "0.72: down, filled, 65% on W, 33% on Se", "1.74: down, empty, 66% on W, 31% on Se"], "r²SCAN+rVV10 with spin–orbit coupling": ["0.11 (×2): filled", "0.21: filled", "0.45: filled", "0.53: filled", "0.68: filled", "1.10: empty", "1.37: empty"]}, "charge_correction_eV": 3.0, "nearest_atoms": ["Al 0.00 -1.19 -0.29", "Se 0.00 1.02 -1.44", "Se -1.63 -1.57 1.49", "Se 1.63 -1.57 1.49", "Se 1.79 -1.72 -1.83", "Se -1.79 -1.72 -1.83", "W 1.65 2.22 -0.08", "W -1.65 2.22 -0.08", "W 1.68 -3.61 -0.08", "W -1.68 -3.61 -0.08", "Se 3.21 1.19 1.59", "Se -3.22 1.19 1.59", "Se 1.60 4.02 1.65", "Se -1.60 4.02 1.65", "W -3.38 -0.67 -0.10", "W 3.38 -0.67 -0.10", "Se 0.00 -4.53 -1.72", "Se 0.00 -4.47 1.59"], "next_states_found": [{"higher_by_eV": {"HSE06": 0.33}, "net_spin_μB": 3, "structure": "One Al lies 0.20 Å along the normal and 0.45 Å sideways from a site of W, with 5 Se at 2.42 (×2), 2.45 (×2) and 2.46 Å and 2 W at 2.96 Å. A site of Se is empty, and around it W–W is 3.61 Å, against 3.29 Å in the perfect sheet. The two sites are 2.52 Å apart."}]}], "lowest_neutral_shapes_of_the_search": [{"method": "r²SCAN+rVV10, roughly, in the small cell", "above_the_lowest_eV": 0.0, "net_spin_μB": 1, "structure": "One Al lies 0.18 Å along the normal and 0.60 Å sideways from a site of W, with 5 Se at 2.42 (×4) and 2.57 Å and 2 W at 2.86 Å. A site of Se is empty, and around it W–W is 3.31 Å, against 3.30 Å in the perfect sheet. The two sites are 2.52 Å apart."}, {"method": "r²SCAN+rVV10, roughly, in the small cell", "above_the_lowest_eV": 0.69, "net_spin_μB": 1, "structure": "One Al lies 0.35 Å along the normal and 0.59 Å sideways from a site of W, with 4 Se at 2.46, 2.49, 2.52 and 2.58 Å and 3 W at 2.78, 2.89 and 3.26 Å. From it, that site's other neighbours are 1 Se at 3.47 Å. A site of Se is empty, and around it W–W is 3.14 Å, against 3.30 Å in the perfect sheet. The two sites are 2.52 Å apart."}], "run_times": ["r²SCAN+rVV10 single point in our DFT code (48 atoms): 18 s on 4 vCPUs (AMD EPYC).", "r²SCAN+rVV10 rough relaxations of the search, up to eight in turn, in our DFT code, 21 runs (47 atoms): 67 to 1,801 s each on 4 vCPUs (AMD EPYC 9755).", "relaxations with a learned potential, and not DFT (47 atoms): 4 s on one shared H100.", "relaxations with the learned potential PET-MAD, and not DFT (47 atoms): 107 s on 16 vCPUs (AMD EPYC).", "r²SCAN+rVV10 single point in our DFT code, 6 runs (107 to 108 atoms): 36 to 154 s each on 16 vCPUs (AMD EPYC, AMD EPYC 9755, Intel Xeon 6975P-C).", "r²SCAN+rVV10 relaxation in our DFT code, 15 runs (107 atoms): 116 to 560 s each on 16 vCPUs (AMD EPYC 9755, Intel Xeon 6975P-C).", "HSE06 single point in our DFT code (108 atoms): 14 s on one H200.", "HSE06 relaxation in our DFT code, 13 runs (107 atoms): 13 to 56 s each on one H100.", "HSE06 search for a lower electronic state in our DFT code, 4 runs (107 atoms): 49 to 98 s each on one H100.", "r²SCAN+rVV10 search for a lower electronic state in our DFT code, 4 runs (107 atoms): 386 to 950 s each on 16 vCPUs (AMD EPYC 9755, Intel Xeon 6975P-C).", "screened hybrid single point in our DFT code (108 atoms): 24 s on one H100.", "screened hybrid single point with a search for a lower electronic state in our DFT code, 4 runs (107 atoms): 55 to 131 s each on one H100.", "rev-vdW-DF2 single point in our DFT code (108 atoms): 27 s on 16 vCPUs (AMD EPYC).", "rev-vdW-DF2 relaxation with a search for a lower electronic state in our DFT code, 4 runs (107 atoms): 78 to 334 s each on 16 vCPUs (AMD EPYC 9755, Intel Xeon 6975P-C).", "r²SCAN+rVV10 spin–orbit single point in our DFT code (108 atoms): 14 s on one H100.", "r²SCAN+rVV10 spin–orbit single point with a search for a lower electronic state in our DFT code, 4 runs (107 atoms): 20 to 48 s each on one H100."]}